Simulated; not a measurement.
{"formula": "Rb2SnTeS5", "space_group": "Cmc2_1", "property": "electric field gradients and quadrupole couplings", "method": {"name": "r²SCAN+rVV10", "program": "dft", "known_error": "In our tests on 74 crystals, 83 quadrupole couplings of various elements lay typically 10% from the measured ones, and within 25% four times in five, though small ones can be far off."}, "notes": ["The gradients are for atoms at rest. Vzz is the tensor's principal value of largest size. A coupling is the size of eQVzz/h, for the isotope's tabulated quadrupole moment Q (Stone, IAEA, INDC(NDS)-0833, 2021). A site's number counts its element's sites in the structure's order.", "Spin–orbit coupling is left out, which can move the gradients at and beside Sn and Te. In our tests it moved some heavy elements' by next to nothing, and Bi's in Bi₂Se₃ by over half.", "The remaining notes are on the crystal's structure and ground state.", "The gap in r²SCAN+rVV10 is typically 20 to 30% too narrow, by our tests."], "values": {"sites": {"Rb1": {"Vzz_1e21_V_per_m2": -6.64, "asymmetry": 0.24, "Vzz_axis": "at 28° to its shortest bond (to S)", "isotope": "87Rb", "quadrupole_coupling_size_MHz": 21.4, "highest_NQR_line_MHz": 10.8}, "Rb2": {"Vzz_1e21_V_per_m2": -1.25, "asymmetry": 0.58, "Vzz_axis": "towards a neighbouring S", "isotope": "87Rb", "quadrupole_coupling_size_MHz": 4.03, "highest_NQR_line_MHz": 2.13}, "Sn": {"Vzz_1e21_V_per_m2": -13.4, "asymmetry": 0.12}, "Te": {"Vzz_1e21_V_per_m2": -30.1, "asymmetry": 0.09}, "S1": {"Vzz_1e21_V_per_m2": -14.5, "asymmetry": 0.72, "isotope": "33S", "quadrupole_coupling_size_MHz": 24.3, "highest_NQR_line_MHz": 13.2}, "S2": {"Vzz_1e21_V_per_m2": -16.0, "asymmetry": 0.46, "isotope": "33S", "quadrupole_coupling_size_MHz": 26.8, "highest_NQR_line_MHz": 13.9}, "S3": {"Vzz_1e21_V_per_m2": 7.72, "asymmetry": 0.38, "isotope": "33S", "quadrupole_coupling_size_MHz": 13.0, "highest_NQR_line_MHz": 6.63}, "S4": {"Vzz_1e21_V_per_m2": 21.2, "asymmetry": 0.11, "isotope": "33S", "quadrupole_coupling_size_MHz": 35.7, "highest_NQR_line_MHz": 17.9}, "S5": {"Vzz_1e21_V_per_m2": 18.5, "asymmetry": 0.11, "isotope": "33S", "quadrupole_coupling_size_MHz": 31.0, "highest_NQR_line_MHz": 15.5}}}, "structure": {"cell": {"a": 3.926, "b": 19.258, "c": 13.883}, "sites": [["Rb", "4a", 0, 0.109, 0], ["Rb", "4a", 0, 0.136, 0.371], ["Sn", "4a", 0, 0.438, 0.2458], ["Te", "4a", 0, 0.2221, 0.6487], ["S", "4a", 0, 0.0455, 0.6378], ["S", "4a", 0, 0.2784, 0.0248], ["S", "4a", 0, 0.3157, 0.2915], ["S", "4a", 0, 0.339, 0.683], ["S", "4a", 0, 0.5021, 0.3862]], "relaxed_in": "r²SCAN+rVV10", "starting_structure": "a calculated one from the Alexandria database"}, "ground_state": {"method": "r²SCAN+rVV10", "program": "dft", "energy_above_hull_meV_per_atom": 34, "magnetic_order": "none"}, "run_times": {"this_property": ["r²SCAN+rVV10 single point with electric field gradients (18 atoms, 80 k-points): 15 s on 16 vCPUs (Intel Xeon)."]}}